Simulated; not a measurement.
{"formula": "AgMg2InTe4", "space_group": "I-42m", "property": "point defect", "of": {"defect": "Al on Mg's site"}, "method": {"name": "DD-RSH-CAM supercell at one k-point, with the atoms held where r²SCAN+rVV10 left them after a search in PBEsol, and corrected for its size", "program": "VASP 6.6.1, with our DFT code for the band gap and the permittivities, and pydefect 0.10.1 for the correction", "known_error": "Seventeen donors' levels were 0.19 eV from measured ones on average, but the six deeper than 0.1 eV were 0.4 off and the worst 1.7."}, "notes": ["Charges from +1 to −3 were calculated, in a supercell of 48 atoms whose images lie 12.1 Å apart. There, at one mean-value k-point, away from Γ, VASP relaxed 18 defect structures with PBEsol, and then, with r²SCAN+rVV10, the best at each charge that the defect held. A relaxation stops, often at its first step in the second functional, once it is predicted to gain under 4 meV more in the first or 8 meV in the second, and that gain is counted. One that runs out of steps may have up to 50 meV left. The size correction (after Kumagai and Oba) uses a static permittivity of 8.8 to 9.1 by axis.", "Only the nearest neighbours are listed, so longer bonds may be left out.", "The remaining notes are on the crystal's structure and ground state.", "r²SCAN+rVV10 puts Cu's and Ag's filled d levels too high, so such a compound's gap is typically 0.6 to 1.1 eV too narrow, and can close.", "With spin–orbit coupling a gap in r²SCAN+rVV10 is usually too narrow, so it needn't be nearer the real one than the gap without."], "caution": "Some of these results are doubtful; see the notes after them.", "structure": {"cell": {"a": 6.484, "c": 12.718}, "sites": [["Ag", "2a", 0, 0, 0], ["Mg", "4d", 0, 0.5, 0.25], ["In", "2b", 0, 0, 0.5], ["Te", "8i", 0.2496, 0.2496, 0.1259]], "relaxed_in": "r²SCAN+rVV10", "starting_structure": "a calculated one from the Alexandria database"}, "values": {"host_band_gap_eV": 2.53, "stable_charges": [1, -1], "further_charges_may_be_stable": true, "transition_levels": [{"charges": "+1/-1", "above_valence_band_eV": 2.41, "below_conduction_band_eV": 0.12}]}, "ground_state": {"method": "r²SCAN+rVV10", "program": "our DFT code", "energy_above_hull_meV_per_atom": 9, "magnetic_order": "none"}, "notes_on_the_results": {"notes": ["VASP then ran DD-RSH-CAM on five of the defect's structures and on the perfect cell, with the atoms held. Those are the states that were stable in r²SCAN or might become so, and the hybrid hasn't tested any other charge. The valence-band top is the perfect cell's highest level, moved by r²SCAN's step from its k-point to the true top, and the gap of 2.5 eV is DD-RSH-CAM's by our DFT code. These values leave out spin–orbit coupling, which narrows the ground state's gap by 0.22 eV. DD-RSH-CAM's share of exact exchange falls from 100% at short range to 15% at long range, which is the inverse of the crystal's electronic permittivity, and is half way between at 0.4 Å.", "As the Fermi level rises through the gap, the defect's charge goes from +1 to −1. (+1/−1) lies 2.41 eV above the valence-band top and 0.12 eV below the conduction-band bottom. It takes more than one electron at once, but there the charge 0 lies 0.00 eV higher, so near that a negative U isn't shown.", "Counting from the valence-band top, the study from r²SCAN+rVV10's energies, in HSE06's gap of 2.1 eV, has (+1/0) at 1.81 eV. That puts (+1/0) 0.24 eV below HSE06's conduction-band bottom. That study's energy at a charge of 0 isn't plain r²SCAN's, whose self-interaction tends to spread a carrier. The trapped electron's energy is taken from its orbital, as calculated in the same structure without that carrier. Not all of that study's levels are settled.", "At a charge of +1, it has 4 Te at 2.65 Å, where Mg had 4 Te at 2.78 Å. At a charge of −1, it has 4 Te at 2.56 to 2.69 Å, where Mg had 4 Te at 2.78 Å, and one In atom has moved 1.9 Å off its site.", "No starting structure put a second electron into the first one's distortion, so a state with two may lie lower than any here, which would deepen its level or add one."]}, "run_times": {"this_property": ["Our DFT code, r²SCAN DFPT permittivity and Born charges with their ground state (8 atoms, 75 k-points, 7×7×7 k-mesh for the density and further k-points of its own for the field's response): 47 s on 16 vCPUs (AMD EPYC).", "Our DFT code, RPA@r²SCAN dielectric matrix at one q-point with its ground state (8 atoms, 4 k-points, 1,115 empty bands, 150 eV screening cutoff): 26 s on 16 vCPUs (AMD EPYC).", "Our DFT code, DD-RSH-CAM single point (8 atoms, 32 k-points): 41 s on 16 vCPUs (AMD EPYC).", "Our DFT code, DD-RSH-CAM's screened stand-in single point with band energies (8 atoms, 32 k-points, bands at 1 k-point): 56 s on 16 vCPUs (AMD EPYC).", "Our DFT code, r²SCAN single point, 2 runs (8 atoms): 8 s (32 k-points) and 9 s (147 k-points) on 4 vCPUs.", "Our DFT code, r²SCAN single point with band energies, 3 runs (8 atoms): from 5 s (32 k-points, bands at 3 k-points) to 9 s (32 k-points, bands at 39 k-points) on 4 vCPUs, summing to 22 s.", "Our DFT code, HSE06 single point with band energies (8 atoms, 32 k-points, bands at 1 k-point): 38 s on 16 vCPUs (AMD EPYC).", "Our DFT code, r²SCAN DFPT Γ-point phonons, permittivity and Born charges with their ground state (8 atoms, 75 k-points, 7×7×7 k-mesh for the density and further k-points of its own for the field's response): 67 s on 16 vCPUs (AMD EPYC).", "pydefect, finite-size charge corrections, 28 runs: 2 to 4 s each on 4 vCPUs, summing to 62 s.", "Its runs, timed or not, include those on the perfect crystal, and the semilocal search for the defect's structures."]}}